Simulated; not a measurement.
{"material": "amorphous SiO₂/largely crystalline HfO₂ with an oxide layer of 50% Lu and 50% Nb", "family": "dipole layers between amorphous silica and largely crystalline hafnia", "design": {"dopant": "Nb", "codopant": "Lu", "share": 50}, "added_cations_1e14_per_cm2": {"Lu": 3.63, "Nb": 3.63}, "method": "Learned potentials made this structure. NEP89 quenched the two films, and PET-MAD relaxed them, and then, with every mass set to 25 u, melted the middle of the stack at 5000 K, held it at 3200 K for 4.5 ps, cooled it to 1400 K in 9 ps and then to 100 K, and relaxed it. r²SCAN at 500 eV (PAW, Γ point, dipole correction) then relaxed it for up to 12 steps, towards 0.12 eV/Å. Atoms tagged 0 stayed where the potentials put them, and those tagged 2 moved as one body. The undoped stacks' and crystalline oxides' values were calculated beforehand in the DFT code, with the same PAW files. A threshold shift is the vacuum step of a blank, which is the same stack with a layer of HfO₂, less this stack's.", "check_against_measurements": "This method missed its check: for six elements, differences between mean shifts were 0.32 V off, where 0.25 was allowed and predicting no change gives 0.44. That supports a large change's direction, and not its size. The other quantities are unchecked. No measured shift was compared for Lu. No measured shift was compared for Nb.", "limits": "There is no silicon channel, gate metal or fixed charge, and the layer was put at the interface by hand. The potentials have no explicit long-range electrostatics. PET-MAD's energies favour large dipoles more than r²SCAN's do, so it probably exaggerates differences between layers. The slab's free faces can set its gap. The melt's height is fixed by an assumed volume for each oxide, which the added thickness mostly repeats.", "note": "This is one small glass. Its step scatters from glass to glass by 0.6 to 1.2 V, depending on the layer, so only the mean of many is a prediction. A state's shares are as the DFT code divides it among the atoms, and another division would give other shares.", "zero_of_the_shifts": "The blank only adds HfO₂ to HfO₂, which should shift nothing, yet its vacuum step lies 0.26 ± 0.05 V from that of the stack with no layer, for an unknown cause. So the zero of these shifts is unsure by about that much, and those from the blank were mostly more negative than the measured ones.", "threshold_shift_of_all_cells_V": {"mean": 0.104, "standard_error": 0.074, "cells": 128, "mean_from_the_stack_with_no_layer": 0.369}, "r2SCAN": {"vacuum_step_hafnia_less_silica_eV": -1.631, "slab_gap_eV": 3.348, "highest_filled_state_shares": {"O": 0.87, "Si": 0.01, "Hf": 0.02, "Nb": 0.0, "Lu": 0.09}, "lowest_empty_state_shares": {"O": 0.42, "Si": 0.0, "Hf": 0.55, "Nb": 0.03, "Lu": 0.01}, "threshold_shift_V": 0.633, "largest_force_left_eV_per_angstrom": 0.079, "dopants": {"Lu": {"effective_coordination_number": 5.18, "oxygen_bond_angstrom": 2.19, "share_of_its_oxygens_on_Si": 0.47, "share_of_its_oxygens_on_Hf": 0.58}, "Nb": {"effective_coordination_number": 3.9, "oxygen_bond_angstrom": 1.876, "share_of_its_oxygens_on_Si": 0.25, "share_of_its_oxygens_on_Hf": 0.5}}, "Si_O_Si_bridges": 40, "oxygens_on_one_Si": 16, "O_O_bonds": 0}, "structure_from_the_learned_potentials": {"cell_angstrom": [10.5, 10.5, 30.0], "elements": "O O Si Si Si Si O Si O O O Si O O O O O O O O Si Si Si Si O O O O O O O Si O O O O O O Si O Si O O O Si Si Si Si O O Si Si Si O O O Si O O O O O O Si Si Si O O O O O O Hf O O O Hf O Hf O O Hf Hf O Hf O O O O Hf O Hf Hf O O O O O O O O O O O O O O O O Hf O O Hf Hf O Hf O O O O Hf Hf Hf O Hf Hf Hf Hf O O O O O O Hf O O O O Hf Hf O O Hf O O Nb O Nb O O Lu O O O O Lu O Lu O Lu Nb O O O Nb O O", "tags": "010000111110011101010010010000100010011011011011111011111011000100110000112111222221222122211122112221212111111212222112121212211211222112112121111111111111111111111111", "positions_angstrom": [[1.488, 1.186, 7.231], [3.872, 1.405, 10.366], [5.208, 3.607, 6.575], [2.001, 6.512, 8.796], [0.108, 1.765, 7.925], [2.524, 10.424, 7.005], [0.959, 3.486, 19.125], [0.052, 9.217, 14.554], [4.397, 3.308, 12.143], [1.142, 3.423, 16.231], [6.977, 2.63, 13.49], [10.142, 4.735, 8.225], [2.964, 9.984, 8.524], [9.717, 9.833, 10.417], [4.539, 9.551, 14.382], [0.289, 4.524, 13.734], [0.076, 7.246, 5.431], [1.433, 9.859, 13.888], [6.92, 10.474, 6.443], [7.258, 9.138, 11.148], [5.449, 0.636, 6.777], [6.545, 5.991, 6.716], [5.373, 4.464, 11.584], [3.738, 6.014, 6.44], [5.057, 3.62, 8.191], [6.495, 3.933, 10.469], [7.717, 6.801, 5.96], [5.443, 2.107, 6.098], [2.614, 6.814, 5.607], [1.752, 9.341, 6.073], [2.432, 7.32, 10.121], [5.653, 4.68, 9.254], [9.348, 0.839, 7.416], [1.266, 7.563, 7.8], [8.854, 7.336, 10.061], [9.539, 5.99, 7.404], [3.376, 6.123, 8.025], [5.138, 0.77, 12.625], [9.275, 5.965, 10.815], [9.103, 8.836, 6.546], [5.306, 0.495, 14.275], [0.044, 1.696, 9.556], [10.342, 3.314, 7.445], [9.402, 2.421, 14.626], [7.288, 5.955, 13.429], [9.23, 7.217, 6.36], [4.049, 1.768, 11.941], [2.255, 4.148, 19.87], [4.594, 5.294, 10.364], [9.277, 4.773, 9.668], [9.867, 0.886, 10.812], [4.172, 0.146, 9.402], [3.183, 8.421, 11.033], [8.429, 5.737, 12.221], [0.264, 6.21, 11.493], [2.101, 9.602, 11.392], [1.686, 0.187, 12.5], [7.96, 9.428, 8.64], [0.346, 0.943, 12.101], [8.551, 1.486, 11.548], [6.523, 4.466, 6.149], [3.907, 4.44, 6.012], [3.986, 0.092, 6.257], [8.406, 8.907, 10.103], [1.427, 7.761, 6.183], [8.323, 10.082, 7.214], [2.005, 6.902, 13.943], [3.904, 7.867, 12.336], [5.176, 6.732, 6.25], [1.083, 5.178, 8.836], [6.45, 5.825, 8.367], [5.37, 0.556, 8.397], [7.697, 2.178, 20.511], [2.386, 8.092, 21.019], [7.517, 4.219, 22.746], [7.423, 1.02, 18.94], [7.61, 6.579, 20.157], [9.41, 5.648, 20.858], [7.518, 8.0, 24.125], [0.522, 6.753, 22.544], [4.017, 4.225, 22.756], [5.768, 5.336, 23.03], [4.015, 8.003, 24.131], [5.302, 10.306, 20.968], [5.768, 0.092, 23.038], [0.517, 4.224, 22.756], [9.267, 1.454, 24.518], [2.505, 2.786, 20.772], [2.266, 1.459, 24.526], [4.017, 2.755, 24.149], [5.767, 1.456, 24.516], [10.321, 7.358, 17.349], [9.643, 4.483, 19.085], [7.6, 4.168, 19.691], [2.267, 9.151, 24.562], [2.267, 3.904, 24.569], [7.701, 5.135, 14.774], [3.914, 0.949, 18.538], [9.264, 3.899, 24.567], [0.52, 9.478, 22.746], [4.01, 1.506, 22.563], [8.996, 8.924, 17.482], [2.266, 6.709, 24.509], [0.772, 8.514, 15.839], [7.516, 1.501, 22.56], [6.779, 8.397, 19.676], [9.348, 10.236, 14.725], [5.774, 5.817, 20.902], [6.963, 7.172, 16.312], [4.27, 8.32, 20.896], [5.622, 2.669, 20.397], [4.005, 6.754, 22.545], [7.331, 5.276, 16.808], [0.519, 8.001, 24.13], [5.769, 9.147, 24.557], [2.267, 0.097, 23.043], [7.517, 9.474, 22.739], [3.923, 8.749, 19.014], [6.343, 9.867, 16.933], [4.015, 9.478, 22.746], [2.963, 8.409, 15.054], [0.517, 2.754, 24.15], [4.06, 1.361, 20.477], [9.268, 6.704, 24.498], [5.491, 4.425, 19.252], [9.267, 5.335, 23.03], [2.267, 5.341, 23.034], [0.697, 7.163, 20.446], [0.956, 0.676, 18.652], [5.77, 3.901, 24.568], [9.552, 2.887, 20.473], [9.23, 0.38, 20.78], [5.765, 6.707, 24.496], [0.519, 1.506, 22.563], [7.517, 2.752, 24.146], [2.311, 0.265, 20.885], [9.35, 8.105, 20.204], [9.266, 9.144, 24.556], [9.913, 7.982, 13.694], [8.329, 9.624, 19.254], [9.269, 0.091, 23.039], [1.173, 8.441, 18.623], [7.515, 6.748, 22.542], [0.691, 1.652, 20.362], [3.931, 7.357, 16.24], [8.981, 3.969, 17.165], [10.187, 3.975, 15.54], [2.722, 1.38, 12.767], [0.391, 6.318, 13.4], [6.895, 10.495, 14.102], [4.447, 9.319, 10.357], [5.432, 8.005, 17.562], [3.538, 4.423, 18.975], [1.981, 5.398, 20.874], [7.02, 7.544, 13.679], [6.072, 3.682, 17.437], [5.79, 8.826, 12.497], [10.22, 6.05, 15.798], [7.677, 8.973, 15.534], [0.554, 6.022, 18.749], [5.695, 1.385, 17.362], [8.256, 1.499, 13.485], [5.026, 1.541, 15.396], [8.617, 6.23, 18.271], [5.906, 5.379, 12.768], [2.37, 9.932, 18.343], [2.785, 9.847, 16.612], [6.126, 6.129, 18.446]]}, "structure_after_r2SCAN": {"cell_angstrom": [10.5, 10.5, 30.0], "elements": "O O Si Si Si Si O Si O O O Si O O O O O O O O Si Si Si Si O O O O O O O Si O O O O O O Si O Si O O O Si Si Si Si O O Si Si Si O O O Si O O O O O O Si Si Si O O O O O O Hf O O O Hf O Hf O O Hf Hf O Hf O O O O Hf O Hf Hf O O O O O O O O O O O O O O O O Hf O O Hf Hf O Hf O O O O Hf Hf Hf O Hf Hf Hf Hf O O O O O O Hf O O O O Hf Hf O O Hf O O Nb O Nb O O Lu O O O O Lu O Lu O Lu Nb O O O Nb O O", "tags": "010000111110011101010010010000100010011011011011111011111011000100110000112111222221222122211122112221212111111212222112121212211211222112112121111111111111111111111111", "positions_angstrom": [[1.488, 1.186, 7.231], [3.837, 1.395, 10.35], [5.208, 3.607, 6.575], [2.001, 6.512, 8.796], [0.108, 1.765, 7.925], [2.524, 10.424, 7.005], [1.197, 3.167, 18.873], [0.177, 9.015, 14.483], [4.317, 3.293, 12.125], [1.451, 3.081, 15.971], [7.165, 2.461, 13.418], [10.142, 4.735, 8.225], [2.964, 9.984, 8.524], [9.858, 9.764, 10.29], [4.697, 9.486, 14.217], [0.433, 4.251, 13.512], [0.076, 7.246, 5.431], [1.513, 9.673, 13.757], [6.92, 10.474, 6.443], [7.429, 9.103, 11.156], [5.449, 0.636, 6.777], [6.545, 5.991, 6.716], [5.31, 4.425, 11.563], [3.738, 6.014, 6.44], [5.057, 3.62, 8.191], [6.441, 3.881, 10.468], [7.717, 6.801, 5.96], [5.443, 2.107, 6.098], [2.614, 6.814, 5.607], [1.752, 9.341, 6.073], [2.437, 7.305, 10.131], [5.653, 4.68, 9.254], [9.348, 0.839, 7.416], [1.266, 7.563, 7.8], [8.922, 7.292, 9.96], [9.539, 5.99, 7.404], [3.376, 6.123, 8.025], [5.194, 0.783, 12.521], [9.268, 5.916, 10.753], [9.103, 8.836, 6.546], [5.471, 0.41, 14.125], [0.135, 1.685, 9.548], [10.342, 3.314, 7.445], [9.589, 2.152, 14.485], [7.281, 5.835, 13.313], [9.23, 7.217, 6.36], [4.03, 1.743, 11.925], [2.495, 3.827, 19.609], [4.591, 5.317, 10.356], [9.254, 4.714, 9.625], [9.922, 0.814, 10.724], [4.172, 0.146, 9.402], [3.156, 8.441, 11.01], [8.307, 5.639, 12.04], [0.214, 6.122, 11.491], [2.095, 9.651, 11.261], [1.68, 0.137, 12.458], [7.96, 9.428, 8.64], [0.292, 0.851, 12.114], [8.553, 1.394, 11.348], [6.523, 4.466, 6.149], [3.907, 4.44, 6.012], [3.986, 0.092, 6.257], [8.514, 8.864, 10.045], [1.427, 7.761, 6.183], [8.323, 10.082, 7.214], [2.11, 6.639, 13.765], [3.812, 7.937, 12.383], [5.176, 6.732, 6.25], [1.083, 5.178, 8.836], [6.45, 5.825, 8.367], [5.37, 0.556, 8.397], [7.945, 1.874, 20.266], [2.623, 7.785, 20.789], [7.766, 3.905, 22.493], [7.685, 0.711, 18.702], [7.847, 6.266, 19.923], [9.662, 5.342, 20.615], [7.767, 7.686, 23.872], [0.771, 6.439, 22.291], [4.266, 3.91, 22.503], [6.017, 5.021, 22.776], [4.264, 7.688, 23.878], [5.534, 9.991, 20.707], [6.017, -0.223, 22.785], [0.766, 3.91, 22.502], [9.516, 1.14, 24.265], [2.749, 2.475, 20.524], [2.515, 1.144, 24.272], [4.266, 2.44, 23.896], [6.016, 1.142, 24.263], [10.519, 7.082, 17.146], [9.888, 4.172, 18.851], [7.844, 3.859, 19.448], [2.516, 8.837, 24.309], [2.516, 3.589, 24.316], [7.799, 4.96, 14.569], [4.117, 0.627, 18.306], [9.513, 3.585, 24.314], [0.769, 9.164, 22.493], [4.259, 1.191, 22.309], [9.214, 8.647, 17.279], [2.515, 6.394, 24.256], [0.968, 8.245, 15.68], [7.765, 1.187, 22.307], [7.009, 8.075, 19.444], [9.511, 10.07, 14.691], [6.024, 5.472, 20.664], [7.272, 6.933, 16.164], [4.499, 8.024, 20.634], [5.866, 2.333, 20.128], [4.254, 6.44, 22.292], [7.57, 5.002, 16.598], [0.768, 7.687, 23.877], [6.018, 8.833, 24.304], [2.516, -0.217, 22.79], [7.766, 9.16, 22.486], [4.135, 8.425, 18.754], [6.498, 9.592, 16.688], [4.265, 9.164, 22.493], [3.167, 8.186, 14.706], [0.766, 2.44, 23.897], [4.29, 1.054, 20.233], [9.518, 6.39, 24.244], [5.732, 4.111, 19.009], [9.516, 5.02, 22.776], [2.516, 5.027, 22.781], [0.942, 6.849, 20.195], [1.161, 0.362, 18.416], [6.019, 3.586, 24.315], [9.795, 2.582, 20.242], [9.47, 0.074, 20.55], [6.014, 6.393, 24.243], [0.768, 1.192, 22.31], [7.766, 2.438, 23.893], [2.554, -0.047, 20.638], [9.597, 7.804, 19.971], [9.515, 8.83, 24.302], [9.93, 7.791, 13.692], [8.558, 9.307, 19.043], [9.518, -0.223, 22.786], [1.403, 8.124, 18.4], [7.765, 6.433, 22.289], [0.922, 1.34, 20.118], [4.202, 7.133, 15.834], [9.254, 3.71, 16.928], [10.478, 3.643, 15.327], [2.716, 1.318, 12.757], [0.451, 6.094, 13.404], [7.028, 10.339, 13.875], [4.469, 9.289, 10.349], [5.62, 7.706, 17.276], [3.782, 4.091, 18.716], [2.219, 5.077, 20.614], [7.022, 7.427, 13.558], [6.35, 3.372, 17.228], [5.851, 8.757, 12.358], [10.43, 5.765, 15.539], [7.849, 8.736, 15.274], [0.788, 5.712, 18.491], [5.933, 1.098, 17.199], [8.412, 1.307, 13.307], [5.24, 1.432, 15.274], [8.85, 5.934, 18.066], [5.834, 5.295, 12.782], [2.584, 9.636, 18.087], [2.961, 9.568, 16.357], [6.322, 5.826, 18.198]]}, "run_times": ["melt and quench of 2 cells with the learned potential PET-MAD, 64 runs (168 atoms): 2,389 to 7,216 s each on 4 vCPUs (AMD EPYC, Intel Xeon).", "r²SCAN relaxation, 128 runs (168 atoms): 129 to 948 s each on 16 vCPUs (AMD EPYC, Intel Xeon).", "HSE06 single point, 4 runs (168 atoms): 418 to 875 s each on 16 vCPUs (AMD EPYC, Intel Xeon)."]}